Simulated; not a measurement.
{"formula": "Hg7O3Cl2", "space_group": "Pbcm", "property": "relaxed structure and formation energy", "method": {"name": "r²SCAN", "program": "dft", "known_error": "On oxides and halides in our tests, it missed measured formation enthalpies by 0.07 eV per atom and volumes by 1% on average. Its competing phases and elements may have used any of our builds. Put on one zero, their energies agreed within 0.13 meV per atom in nine of ten, but about one magnetic run in fifty ended in another state."}, "notes": ["A learned potential took the relaxation's first steps, and DFT finished it. No distortion of lower symmetry was looked for, except any that an order of spins or orbitals brings, so the crystal may be unstable against one.", "The values with spin–orbit coupling rest on a further run, with no atom moved. All the others leave it out.", "The hull is built from a list of measured and predicted phases of these elements, in the same method. Most of those were relaxed by a learned potential and then loosely by DFT, which in a few left the potential's cell as it was.", "A label such as Hg1 counts that element's sites, in the structure's order.", "The formation energy is relative to solid Hg, O₂ molecules and Cl₂ molecules.", "Our list of phases has no other structure of this formula, so none was compared.", "The gap in r²SCAN is typically 20 to 30% too narrow, by our tests."], "values": {"formation_energy_eV_per_atom": -0.455, "energy_above_hull_meV_per_atom": 0, "cohesive_energy_eV_per_atom": 1.65, "band_gap_eV": 1.25, "gap_is_direct": true, "least_direct_gap_eV": 1.25, "density_g_per_cm3": 9.27, "volume_Å3_per_atom": 22.74, "magnetic_order": "none", "formation_energy_with_spin_orbit_eV_per_atom": -0.456, "band_gap_with_spin_orbit_eV": 1.26, "least_direct_gap_with_spin_orbit_eV": 1.26, "dimensions_of_bonding": 3, "is_polar": false, "nearest_neighbours_Å": {"Hg–O": 2.03, "Hg–Cl": 2.53}, "neighbours": {"Hg1": "2 O at 2.03 Å (180° apart) and 2 Cl at 3.01 Å [HgO₂Cl₂, flat, with angles of 89, 91 and 180°]", "Hg2": "1 O at 2.08 Å, 1 Hg at 2.57 Å (O–Hg–Hg 176°) and 1 Cl at 3.24 Å [2 more O at 3.04 Å]", "Hg3": "1 O at 2.33 Å, 3 Cl (1 at 2.53 and 2 at 3.56 Å) and 1 Hg at 2.57 Å [HgOCl₃, all to one side, with angles of 83, 84, 95 and 164°; 4 more Hg at 3.55 to 3.57 Å]", "Hg4": "2 O at 2.23 and 2.42 Å, 1 Hg at 2.57 Å and 1 Cl at 3.22 Å [HgO₂Cl, with angles of 78, 86 and 94°; 1 more Cl at 3.37 Å]", "Hg5": "2 O at 2.14 and 2.70 Å, 1 Hg at 2.57 Å and 1 Cl at 3.23 Å [HgO₂Cl, with angles of 83, 84 and 114°; 1 more Cl at 3.39 Å]", "O1": "4 Hg (1 at 2.08, 2 at 2.23 and 1 at 2.33 Å)", "O2": "4 Hg (2 at 2.03 to 2.14 and 2 at 2.42 to 2.70 Å, the nearest two 117° apart)", "Cl1": "8 Hg at 3.01 to 3.56 Å", "Cl2": "2 Hg at 2.53 and 3.24 Å (83° apart)"}, "lowest_mixture_of_other_formulas": [{"formula": "Hg3OCl", "space_group": "C2/c", "share_of_atoms": 0.833, "formation_energy_eV_per_atom": -0.466, "structure_is_from": "the Materials Project"}, {"formula": "HgO", "space_group": "Pnma", "share_of_atoms": 0.167, "formation_energy_eV_per_atom": -0.403, "structure_is_from": "the Materials Project"}], "energy_above_that_mixture_meV_per_atom": 0}, "measured": ["Measured at an unlisted temperature: a = 6.471 Å, b = 11.796 Å and c = 13.890 Å (Grice, The Canadian Mineralogist 37, 775, 1999; COD 9004531). The relaxed volume is 2.9% larger. In the measured cell, the relaxed fractional coordinates put every atom within 0.12 Å of its measured place. One Hg atom's nearest O in the measured crystal lies at 2.21 Å, and in the relaxed one those two lie 2.33 Å apart. Either the calculation or the measurement may be at fault, since published coordinates are often much less sure than the cell.", "Measured: volume 22.09 Å³/atom (diffraction)."], "structure": {"cell": {"a": 6.508, "b": 11.896, "c": 14.097}, "sites": [["Hg", "4a", 0, 0, 0], ["Hg", "4d", 0.1358, 0.0412, 0.25], ["Hg", "4d", 0.1521, 0.2572, 0.25], ["Hg", "8e", 0.324, 0.7091, 0.6304], ["Hg", "8e", 0.4696, 0.1163, 0.0809], ["O", "4d", 0.1453, 0.8661, 0.25], ["O", "8e", 0.2841, 0.5285, 0.5541], ["Cl", "4c", 0.0754, 0.25, 0], ["Cl", "4d", 0.3302, 0.4464, 0.25]], "relaxed_in": "r²SCAN", "before_relaxation": {"source": "a measured one from the Crystallography Open Database", "space_group": "Pbcm", "cell": {"a": 6.471, "b": 11.796, "c": 13.89}, "sites": [["Hg", "4a", 0, 0, 0], ["Hg", "4d", 0.1336, 0.0388, 0.25], ["Hg", "4d", 0.1495, 0.2543, 0.25], ["Hg", "8e", 0.3249, 0.7085, 0.629], ["Hg", "8e", 0.4705, 0.1163, 0.0831], ["O", "4d", 0.132, 0.86, 0.25], ["O", "8e", 0.297, 0.53, 0.555], ["Cl", "4c", 0.078, 0.25, 0], ["Cl", "4d", 0.335, 0.446, 0.25]]}}, "notes_on_the_results": {"notes": ["Through its 1 to 2 O and 1 to 3 Cl, each Hg shares edges with 1 to 4 Hg, and corners with 2 to 12 Hg (Hg–O/Cl–Hg 63 to 164°).", "The relaxed crystal is itself among the listed phases, one from the Materials Project, and the Materials Project or the COD lists a sample in its space group.", "No moments survive from a start with parallel spins.", "The band gap is direct, at Γ."]}, "run_times": {"relaxation_and_ground_state": ["The learned potential PET-MAD, first guess at the structure, which DFT may not use (48 atoms): 18 s on 4 vCPUs (AMD EPYC).", "r²SCAN single point (48 atoms, 8 k-points, spin-polarised): 26 s on 16 vCPUs (Intel Xeon).", "r²SCAN single point (48 atoms, 8 k-points): 33 s on 4 vCPUs (Intel Xeon).", "r²SCAN relaxation, 2 runs (48 atoms): 31 s (40 k-points, 2 steps) and 39 s (8 k-points, 8 steps) on 16 vCPUs (Intel Xeon).", "r²SCAN single point with band energies, 2 runs (48 atoms, 8 k-points): 21 s (bands at 5 k-points) and 78 s (bands at 48 k-points) on 16 vCPUs (Intel Xeon).", "r²SCAN+SOC single point with band energies (48 atoms, 8 k-points, bands at 10 k-points): 96 s on 16 vCPUs (Intel Xeon).", "Together these used 81 vCPU-minutes."]}}